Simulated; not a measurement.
{"formula": "Bi3PdO7", "space_group": "C222_1", "property": "electric field gradients and quadrupole couplings", "method": {"name": "r²SCAN", "program": "dft", "known_error": "In our tests on 74 crystals, 83 quadrupole couplings of various elements lay typically 10% from the measured ones, and within 25% four times in five, though small ones can be far off."}, "notes": ["The gradients are for atoms at rest. Vzz is the tensor's principal value of largest size. A coupling is the size of eQVzz/h, for the isotope's tabulated quadrupole moment Q (Stone, IAEA, INDC(NDS)-0833, 2021, and for Bi arXiv:2503.19488). A site's number counts its element's sites in the structure's order. The gradients are calculated with harder PAW data than usual, which can change the gradients at elements other than Bi by about a tenth.", "Spin–orbit coupling is left out, which can move the gradients at and beside Bi. In our tests it moved some heavy elements' by next to nothing, and Bi's in Bi₂Se₃ by over half."], "caution": "Some of these results are doubtful; see the notes after them.", "structure": {"cell": {"a": 7.778, "b": 10.531, "c": 7.53}, "sites": [["Bi", "4a", 0.0348, 0, 0], ["Bi", "8c", 0.2335, 0.2683, 0.7585], ["Pd", "4a", 0.4986, 0, 0], ["O", "4b", 0, 0.1368, 0.25], ["O", "4b", 0, 0.5684, 0.25], ["O", "4b", 0, 0.8546, 0.25], ["O", "8c", 0.1822, 0.369, 0.0334], ["O", "8c", 0.2013, 0.3777, 0.4699]], "relaxed_in": "r²SCAN", "starting_structure": "a calculated one from the Alexandria database"}, "values": {"sites": {"Bi1": {"Vzz_1e21_V_per_m2": -8.1, "asymmetry": 0.44, "Vzz_axis": "towards a neighbouring O", "isotope": "209Bi", "quadrupole_coupling_size_MHz": 82.6, "highest_NQR_line_MHz": 13.6}, "Bi2": {"Vzz_1e21_V_per_m2": 11.2, "asymmetry": 0.98, "isotope": "209Bi", "quadrupole_coupling_size_MHz": 115, "highest_NQR_line_MHz": 17.5}, "Pd": {"Vzz_1e21_V_per_m2": null}, "O1": {"Vzz_1e21_V_per_m2": 4.07, "asymmetry": 0.24, "isotope": "17O", "quadrupole_coupling_size_MHz": 2.52, "highest_NQR_line_MHz": 0.748}, "O2": {"Vzz_1e21_V_per_m2": 11.2, "asymmetry": 0.66, "isotope": "17O", "quadrupole_coupling_size_MHz": 6.93, "highest_NQR_line_MHz": 1.94}, "O3": {"Vzz_1e21_V_per_m2": -1.81, "asymmetry": 0.52, "isotope": "17O", "quadrupole_coupling_size_MHz": 1.12, "highest_NQR_line_MHz": 0.32}, "O4": {"Vzz_1e21_V_per_m2": -10.9, "asymmetry": 0.89, "isotope": "17O", "quadrupole_coupling_size_MHz": 6.75, "highest_NQR_line_MHz": 1.82}, "O5": {"Vzz_1e21_V_per_m2": 6.78, "asymmetry": 0.7, "isotope": "17O", "quadrupole_coupling_size_MHz": 4.2, "highest_NQR_line_MHz": 1.17}}}, "ground_state": {"method": "r²SCAN", "program": "dft", "energy_above_hull_meV_per_atom": 62, "magnetic_order": "none"}, "notes_on_the_results": {"notes": ["In 10²¹ V/m², Vzz comes out as +6.09 (asymmetry 0.83) at Pd. That isn't given as a value, since it's what is left of large parts that cancel, on which our codes have disagreed.", "By Löwdin's projections, Bi1's p orbital along the axis of Vzz holds 0.54 electrons, and the two across it 0.53 each on average; Bi2's p orbital along the axis of Vzz holds 0.53 electrons, and the two across it 0.55 each on average. These counts move charge from anions to cations, so they compare only between sites with like neighbours, and to about 0.03 electron. In our tests an imbalance of under 0.2 electron followed the gradient poorly.", "At O1, O2, O3, O4 and O5, a coarser mesh of k-points may change the gradient by up to a quarter, or by 0.04 × 10²¹ V/m² where it is small.", "Where the asymmetry is near 1, Vzz's sign and axis say little."]}, "run_times": {"this_property": ["r²SCAN single point with electric field gradients, 2 runs (22 atoms, 800 eV cutoff): 63 s (300 k-points) and 1.9 min (576 k-points) on 16 vCPUs (AMD EPYC).", "r²SCAN single point (22 atoms, 300 k-points): 39 s on 16 vCPUs (AMD EPYC).", "Together these used 58 vCPU-minutes."]}}